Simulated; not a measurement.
{"property": "XPS core-level shifts at a defect", "host": "wurtzite ZnO", "formula": "ZnO", "space_group": "P6_3mc", "defect": "Bi on a site of Zn", "symbol": "Bi_Zn(+1)", "charge": 1, "series": ["Core-level shifts of the host's atoms around a guest on a site of Zn in wurtzite ZnO"], "method": "Every value is calculated by DFT, and not measured, in the plane-wave PAW program VASP 6.6.1. The cell has 140 sites, on a lattice from r²SCAN in our DFT code, with one mean-value k-point, a cutoff of 410 eV, a finer grid for the density than usual and the PAW files Bi_d, O and Zn. The start is the lowest state of this charge in an earlier search of many sites, shapes and spins, in r²SCAN and HSE06. Its relaxation is in the meta-GGA r²SCAN, as a closed shell. That state's bonds, charges and core levels are used to choose at most three atoms, within 5.5 Å of the defect. On that structure, r²SCAN, the screened hybrid HSE06 and the GGA PBEsol give each one's binding energy as the difference of two total energies (ΔSCF), without and with a whole core hole. Its electron leaves the cell, the valence electrons relax, and the atoms and the other core electrons are held. The hole has no spin, and there is no spin–orbit coupling. Such an energy holds a constant of the PAW file, so only its shift is given, from a reference in the same supercell. Our own code aligns each cell with the perfect one by its far atoms' core levels, and takes out the potential of a charged defect's images, as Kumagai and Oba's point charges (Phys. Rev. B 89, 195205) in the crystal's calculated static permittivity. Bader charges are from critic2, with the smooth valence density summed in the whole density's basins, so they can differ from all-electron ones. The warm-ups start from neutral atoms' density, which in a charged cell draws a harmless warning from VASP's mixer (BRMIX).", "definitions": "A positive shift is to a higher binding energy. It's that between two peaks of one sample, with one Fermi level, in the limit of few defects. A defect that moves the Fermi level also moves all the peaks together, which isn't counted. A charged defect's own potential is counted, with no screening by free carriers or by a nearby defect of the other sign. The initial-state part is from the Kohn–Sham core level in the ground state, and the screening part is the rest, which is negative where the electrons screen the hole better than at the reference. The final state is the one that an SCF with a closed shell reached, and there are no satellites, widths or intensities. Few atoms lie beside a dilute defect, so a shift doesn't show that its peak could be seen. A small v is a vacancy.", "lab_check": "This method missed its lab check, whose mark was a mean miss of 25%. On 36 shifts of a host's atom with one or two known bonds changed, r²SCAN's mean miss was 0.63 eV, or 56% of the measured shifts' mean size (59% in HSE06 and 52% in PBEsol). Of the 34 that were measured at 0.3 eV or more, it gave 33 the right sign and 1 almost no shift, but it gave the smaller shift of Si–H in silicon the wrong sign. All are lines of O, C, Si, Ge or As, so no metal's line was checked, and none was measured at a lone defect in a bulk crystal. They are of the same bond at a surface, at an interface or in a film, where its strain, screening and charge differ. Our shift was too large in 13 of the 14 where our defect was charged (mostly O–H), and too small in 15 of the 22 where it was neutral. On 6 shifts between two forms of a guest, mostly in heavily doped or implanted samples, r²SCAN's mean miss was 2.55 eV (89%), with every sign right. Most of that miss is from two shifts in SiO₂ between forms of opposite charge, which it made about 2.5 times too large.", "known_error": "In our tests in r²SCAN, a cell about twice as large moved 35 shifts at 16 charged defects by a mean 0.02 eV (1.5% of their mean size) and at most 0.08, and 12 shifts at 6 neutral ones by a mean 0.04 eV (6%) and at most 0.15, at a deep defect in silicon. A cutoff of 600 eV with harder PAW files for the light elements moved 20 shifts by a mean 0.01 eV (0.7%). Like atoms' core levels in the perfect cells differ by up to 0.04 eV, and mostly by under 0.01, so a shift of under 0.1 eV means little. Searching 47 defects again, with three times the random moves, found a state that was over 0.1 eV lower at 5 of their 154 stable charges (3%), all in oxides.", "notes": ["Bi's own line isn't given, as this defect is the reference for Bi's other forms in this crystal."], "lines": [{"line": "O 1s", "atom": "O3", "which": "the O whose bonds the defect changes most, or one of several such, which is on or near a site of its own, 2.2 Å from the nearest part of the defect", "neighbours_in_r²SCAN": "3 Zn at 1.99 to 2.01 Å and 1 Bi at 2.21 Å", "Bader_charge_in_r²SCAN_e": -1.25, "against": "the line of O in the perfect crystal", "shift_eV": {"r²SCAN": 0.39, "HSE06": 0.42, "PBEsol": 0.39}, "agreement_between_methods": "The three methods agree on the sign. They span 0.03 eV, or 7% of their mean size.", "parts_in_r²SCAN_eV": {"initial_state": 0.77, "screening": -0.38}, "alignment_and_images_included_in_r²SCAN_eV": 0.54, "reference_sites_in_r²SCAN": [{"neighbours": "4 Zn at 1.97 to 1.98 Å", "Bader_charge_e": -1.27}]}, {"line": "Zn 2p", "atom": "Zn10", "which": "of the Zn at and around the defect, the one with the largest initial-state shift, which is on or near a site of its own, 3.3 Å from the nearest part of the defect", "neighbours_in_r²SCAN": "4 O at 1.94 to 2.00 Å", "Bader_charge_in_r²SCAN_e": 1.27, "against": "the line of Zn in the perfect crystal", "shift_eV": {"r²SCAN": 0.5, "HSE06": 0.5, "PBEsol": 0.49}, "agreement_between_methods": "The three methods agree on the sign. They span 0.01 eV, or 2% of their mean size.", "parts_in_r²SCAN_eV": {"initial_state": 0.57, "screening": -0.07}, "alignment_and_images_included_in_r²SCAN_eV": 0.53, "reference_sites_in_r²SCAN": [{"neighbours": "4 O at 1.97 to 1.98 Å", "Bader_charge_e": 1.27}]}], "structure_in_r²SCAN": {"shape": "One Bi lies on a 4-fold site of Zn, with 4 O at 2.21 to 2.22 Å.", "largest_force_eV_per_Å": 0.03, "nearest_and_most_shifted_atoms": {"columns": "atom, x, y and z (Å from the defect's middle), Bader charge (e), and initial-state shift (eV; O 1s and Zn 2p) from its own site in the perfect crystal, or for one of the defect's own atoms from its reference", "rows": ["Bi1 0.000 0.000 0.000 +1.83 –", "O2 -1.804 1.060 -0.696 -1.25 +0.76", "O3 1.804 1.062 -0.699 -1.25 +0.77", "O4 -0.002 -2.095 -0.710 -1.25 +0.72", "O5 -0.002 0.014 2.225 -1.26 +0.75", "O6 0.000 0.013 -3.141 -1.29 +0.61", "Zn7 -1.676 0.984 -2.697 +1.27 +0.55", "Zn8 -0.001 -1.928 -2.710 +1.27 +0.54", "Zn9 1.675 0.986 -2.699 +1.27 +0.55", "Zn10 -0.001 -1.929 2.710 +1.27 +0.57", "Zn11 3.334 0.006 0.023 +1.27 +0.56", "Zn12 -3.337 0.005 0.023 +1.27 +0.56", "Zn13 1.676 -2.889 0.012 +1.27 +0.55", "Zn14 -1.676 -2.890 0.015 +1.27 +0.56", "Zn15 1.676 0.985 2.719 +1.27 +0.56", "Zn16 -1.678 0.985 2.720 +1.27 +0.56"]}, "primitive_cell_Å": ["3.2354 0.0000 0.0000", "-1.6177 2.8020 0.0000", "0.0000 0.0000 5.2115"], "supercell_matrix": [[2, 4, -1], [1, -3, -1], [-4, -3, -1]], "nearest_image_Å": 12.4}, "run_times": ["r²SCAN relaxation in VASP, with core levels and a triplet's single point (140 atoms): 1,005 s on 16 vCPUs (AMD EPYC).", "r²SCAN relaxation of the perfect cell in VASP, with core levels (140 atoms): 606 s on 16 vCPUs (AMD EPYC).", "r²SCAN single point in VASP, and its Bader charges in critic2, 2 runs (140 atoms): 443 to 525 s each on 16 vCPUs (AMD EPYC).", "r²SCAN single points without a core hole and with each, in VASP, from a semilocal warm-up, 3 runs (140 atoms): 648 to 1,323 s each on 16 vCPUs (AMD EPYC).", "HSE06 single point without a core hole, in VASP, from a semilocal warm-up, 2 runs (140 atoms): 999 to 1,507 s each on 16 vCPUs (AMD EPYC, Intel Xeon).", "HSE06 single point with a core hole, in VASP, from a semilocal warm-up, 4 runs (140 atoms): 1,057 to 1,996 s each on 16 vCPUs (AMD EPYC, Intel Xeon).", "PBEsol single points without a core hole and with each, in VASP, from a semilocal warm-up, 3 runs (140 atoms): 512 to 651 s each on 16 vCPUs (AMD EPYC).", "PBEsol single point without a core hole, in VASP, from a semilocal warm-up (140 atoms): 241 s on 16 vCPUs (AMD EPYC)."]}